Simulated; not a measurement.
{"formula": "CoAlSi", "space_group": "F-43m", "property": "plasma frequency and Fermi velocity", "method": {"name": "r²SCAN", "program": "The DFT code and BoltzTraP2 26.3.1", "known_error": "In our tests on 28 metals, its plasma frequencies missed the measured ones by 13% in the median and were mostly too high, most of all in the magnets Fe and FeSn, at 1.7 and 2.6 times the measured."}, "notes": ["BoltzTraP2 interpolated the bands from 165 irreducible k-points. The sums over the Fermi surface are at 300 K, without spin–orbit coupling. The plasma frequency is Drude's, unscreened. All electrons are taken to have one mean free path λ, which isn't calculated. Correlations that make electrons heavier are left out.", "The remaining notes are on the crystal's structure and ground state.", "r²SCAN puts the magnetic metals Cr, Fe and Co too low in energy beside many of their compounds, so one that has been made can seem unstable, most of all where that element is among its competing phases."], "structure": {"cell": {"a": 5.454}, "sites": [["Co", "4a", 0, 0, 0], ["Al", "4c", 0.25, 0.25, 0.25], ["Si", "4d", 0.75, 0.75, 0.75]], "relaxed_in": "r²SCAN", "starting_structure": "a calculated one from the Open Quantum Materials Database"}, "values": {"plasma_frequency_eV": 6.8, "rms_fermi_velocity_1e5_m_per_s": 6.19, "resistivity_times_mean_free_path_1e-16_ohm_m2": 6.93}, "ground_state": {"method": "r²SCAN", "program": "dft", "energy_above_hull_meV_per_atom": 106, "magnetic_order": "none"}, "notes_on_the_results": {"notes": ["On their own k-mesh, these sums have 0.63 states per eV and atom at the Fermi level.", "The remaining notes are on the crystal's structure and ground state.", "Another structure of this formula, one from Alexandria in space group P2_1/m, lies 39 meV per atom below the crystal."]}, "run_times": {"this_property": ["r²SCAN single point with band energies, 3 runs (3 atoms, 10×10×10 k-mesh): from 5 s (bands at 165 k-points) to 9 s (bands at 320 k-points) on 4 vCPUs (AMD EPYC), summing to 20 s.", "BoltzTraP2, band interpolation and Boltzmann transport, 2 runs (3 atoms, 3 bands): 10 s (165 irreducible k-points) and 11 s (72 irreducible k-points) on 4 vCPUs (AMD EPYC).", "Together these used 2.7 vCPU-minutes."]}}